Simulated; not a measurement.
{"formula": "NiZn", "space_group": "Pm-3m", "property": "optical response and colour of a metal", "method": {"name": "r²SCAN", "program": "dft", "known_error": "In our tests on 21 metals, its reflectance near 633 nm missed the measured one by 4 percentage points in the median, but by 19 to 28 in copper, TiN and AuAl₂, and in an earlier test by 38 in VN."}, "notes": ["The spectrum is that of independent particles, without local fields or spin–orbit coupling. The free electrons' damping isn't calculated, but taken as 0.1 eV. The transitions between bands are smeared by 0.1 eV, and their lifetimes, which would smooth peaks and dips, are left out.", "A reflectance is a flat surface's at normal incidence, and the colour is that of its mirror reflection in daylight. They and ε are means over polarisations. The film is free-standing and has that mean ε, and the sunlight is AM1.5G. The sphere is far smaller than the wavelength, and a value for a range is a mean over photon energy.", "These are the figures of the magnetic order that is given, and can change much with that order. The plasma energy and colour can be far off if the moments are false.", "The lowest plasmon is taken as the first energy at which ε₁ rises through zero with an ε₂ under 2, or under 5 if that zero is sharp. The strongest peak of energy loss can lie far higher. Over 8 eV ε₁ often grazes zero, so the plasmon can be many eV wide, and another zero could have counted. Its energy hasn't been tested against measurement.", "The remaining notes are on the crystal's structure and ground state.", "A real form can lie above another if it is made at high pressure or temperature. DFT can also misrank two forms, as r²SCAN puts rutile above anatase, and hcp Co above bcc."], "caution": "The crystal's structure or ground state is in some doubt; see the notes after the results.", "values": {"unscreened_plasma_energy_of_free_electrons_eV": 6.43, "lowest_plasmon_eV": 14.08, "interband_onset_eV": null, "reflectance_percent": {"450 nm": 44, "550 nm": 58, "633 nm": 61, "650 nm": 61}, "permittivity_at_633_nm": {"ε1": -7.3, "ε2": 15}, "interband_ε2": {"0.5 eV": 24, "0.75 eV": 20, "1 eV": 17, "1.25 eV": 19, "1.5 eV": 18, "2 eV": 14, "3 eV": 5.4, "5 eV": 7.6}, "plasmonic_quality_−ε1/ε2_at_633_nm": 0.49, "colour_CIELAB": {"L*": 81, "a*": -3, "b*": 13, "C*": 14}, "sunlight_absorbed_by_an_opaque_piece_percent": 37, "daylight_through_a_10_nm_film_percent": 35, "absorption_of_a_small_sphere_in_water_um2_per_um3": {"400 to 700 nm": 28, "700 to 1350 nm": 6.0}, "mean_interband_ε2_from_800_to_2500_nm": 19}, "structure": {"cell": {"a": 2.85}, "sites": [["Ni", "1a", 0, 0, 0], ["Zn", "1b", 0.5, 0.5, 0.5]], "relaxed_in": "r²SCAN", "starting_structure": "a calculated one from the Materials Project"}, "ground_state": {"method": "r²SCAN", "program": "dft", "energy_above_hull_meV_per_atom": 11, "magnetic_order": "ferromagnetic", "kind_of_order_is_decided_in_this_method": false}, "notes_on_the_results": {"notes": ["The mean ε₁ first rises through zero at 3.01 eV, but with an ε₂ of 5.6 that is too damped to count as a plasmon. The lowest zero that is sharp, or has little loss, is the plasmon at 14.08 eV.", "Up to 8 eV, the mean ε₂ of the transitions between bands has local peaks of 17 at 4.0 eV and 6.1 at 7.1 eV. It is already over 1 at 0.3 eV, the lowest energy that is looked at, so no onset is given. A clear window, in which it stays under 1 just above the plasmon, is looked for only where the plasmon lies under 5 eV.", "Between 0.5 and 5 eV, a small sphere of it in water absorbs with its most prominent peak at 2.85 eV, where its cross-section for each volume is 44 μm² per μm³ and ε is −1.4 + 6.2i. By 5 eV that cross-section has risen further, to 70. The sphere's plasmon needs ε₁ near −3.5 and a small ε₂.", "The remaining notes are on the crystal's structure and ground state.", "The crystal lies 11 meV per atom above another structure of this formula, a measured one (COD 1538139) in space group P4/mmm.", "The magnetic order is undecided, since the lowest states are too close to rank with confidence. DFT often gives a metal weak moments that the real one lacks, so this one's may not be real."]}, "run_times": {"this_property": ["r²SCAN single point with independent-particle optics (2 atoms, 9,826 k-points, 14 empty bands, spin-polarised): 2.3 min on 4 vCPUs (AMD EPYC)."]}}